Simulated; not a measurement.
{"step": "W(CH3)* → W(CH2)* + H*", "face": "tetragonal WSi₂(112)", "about": "Part of a network of reactions for the thermal atomic layer deposition of WSi2 on itself. The slab was cut from the crystal at rev-vdW-DF2's lattice (a = 3.226, c = 7.858 Å), and is 8.4 Å thick, with its lowest 57% of atoms held and Si outermost. In rev-vdW-DF2 it had the lowest surface energy of 19 endings of 9 low-index faces that aren't polar, each in its smallest cell, at chemical potentials midway between those of the film's equilibria with its two neighbouring solids. In rev-vdW-DF2's tests of this slab with Cl, CO and an adatom, a finer k-mesh than the energies' moved an energy of adsorption by up to 0.005 eV (0.3%), a wider cell (where the site was the same) by 0.04 eV (2.4%), and more held layers by 0.09 eV (5.5%), where the percentages are of those energies' mean size. Its outer atoms shift off their symmetric places, in patterns that lie within 0.02 eV a cell of one another. The film is taken to be this form of the crystal, though it may grow in another, or be amorphous.", "method": "Plane-wave PAW DFT in our DFT code. rev-vdW-DF2 made the structures and vibrations, from starts that learned potentials proposed, and r²SCAN+rVV10, optB88-vdW and RPBE are single points on those structures. optB88-vdW is close kin to rev-vdW-DF2, so their agreement shows little, and RPBE has no dispersion, so it binds large fragments too weakly. A star marks what is adsorbed. Each fragment is alone in its cell on a clean face, where a film that grows is crowded and rough. Energies are electronic, with no zero-point energy unless they say so. The slab is W24Si60, with its lowest 48 atoms held, in a cell of 1.24 nm² by 25 Å, with a dipole correction. Its k-mesh is 2×2 shifted for structures and 3×3 for energies, which are extrapolated from a Gaussian smearing of 0.2 eV. Each energy had a search for lower electronic states. rev-vdW-DF2's also tested for a magnet, and the other methods have spin only where it found one. Wavenumbers are with the slab held still, so by the reduced mass the stretch of a bond to one of its atoms is too low, by up to about half where that atom is much the lighter. Reactants and products are each at their lowest found, and apart, from runs that aren't among those timed here. Atoms count as bonded within 1.22 times the sum of their covalent radii plus 0.1 Å, and hollows of different stacking aren't told apart.", "search": "The learned potential PET-MAD began 18 scans and 40 guesses with the bonds half made, and refined the lowest, which it also tried at 24 other places. Another learned potential climbed from 32 copies of the lowest tops. DFT tried 2 of the lowest paths, and a lower one may exist. Moves between sites and conformers are taken to be faster than the step. One calculator jumped between all these structures, which is the likely cause of any warning on its trajectory's energy.", "known_errors": ["Against 15 barriers of small molecules on Ru, Rh, Ir and NiAl, derived from measurements (three are those of functionals that match molecular beams, one of them RPBE), the mean absolute error was 0.41 eV (46% of the mean size) in rev-vdW-DF2, 0.50 (55%) in r²SCAN+rVV10, 0.35 (39%) in optB88-vdW and 0.16 (18%) in RPBE. On average rev-vdW-DF2 put the 7 from the gas 0.56 eV (77%) too low, the 5 splittings on the surface 0.29 eV (31%) too low and the 3 recombinations 0.28 eV (22%) too high. In rev-vdW-DF2, 29 differences between them of over 0.2 eV (0.87 on average) were 58% off, and 86% had the right sign. So rev-vdW-DF2 missed our pass mark (0.2 eV and 25%, with differences under 50% off and 85% right in sign). RPBE met it. Trends between faces are barely tested. No measured case had a halogen, a precursor or a large ligand, or was on Mo or a silicide.", "In all 26 whole reactions that were checked against tabulated enthalpies (of metal halides, carbonyls and RuO₄), all four methods put the way from the gaseous precursor to the film too far uphill, by a mean 1.6 to 1.9 eV a molecule (47% to 57% of the mean size). Their spread doesn't show this error, and how it's shared among the steps is unknown.", "A random 162 steps were searched again on PET-MAD alone, about three times as hard and from another seed. In rev-vdW-DF2 its top was over 0.1 eV lower (about 14% of a typical barrier) in 24, and that much higher in 11. Only 10 of the lower ones were converged saddles that lead to the products, and those were at most 0.5 eV lower.", "As a test of the program alone, VASP made r²SCAN+rVV10 single points on the same structures for 1099 steps of smaller fragments without spin. Its barriers differed from our DFT code's by a mean 0.004 eV (0.6% of their mean size), and by at most 0.03."], "outcome": "The top is a saddle that was converged on DFT's forces, with a negative curvature along its mode. DFT relaxations from its two sides gave the structures before and after it. Those could stop at 0.05 eV/Å, so either may be a shelf and no true minimum.", "top_above_the_reactants_eV": {"rev-vdW-DF2": 0.74, "r²SCAN+rVV10": 0.76, "optB88-vdW": 0.78, "RPBE": 0.91, "range": "0.17 eV, 21% of their mean size (0.04 eV without RPBE)"}, "reaction_energy_eV": {"rev-vdW-DF2": 0.0, "r²SCAN+rVV10": -0.09, "optB88-vdW": 0.01, "RPBE": 0.12, "range": "0.21 eV, of values near zero (0.10 eV without RPBE)", "signs": "differ, but only by RPBE's"}, "rates": {"about": "By transition-state theory, at kT/h over the highest in free energy of the top and the two sides, with no tunnelling, diffusion or count of equivalent paths. Where two fragments meet, a constant is per site, and is to be multiplied by both coverages. The adsorbate's atoms vibrate harmonically on a rigid slab, with imaginary modes and those under 50 cm⁻¹ raised to that, which understates the entropy of what is loosely bound.", "°C": [200, 300, 400], "forward": {"rev-vdW-DF2_zero_point_change_to_the_top_eV": -0.08, "rev-vdW-DF2_prefactor_over_the_top_at_300_°C_per_s": "5.7e+11", "log10_rate_constant_per_s": {"rev-vdW-DF2": [4.7, 5.9, 6.8], "r²SCAN+rVV10": [4.5, 5.7, 6.6], "optB88-vdW": [4.2, 5.5, 6.5], "RPBE": [2.9, 4.5, 5.5], "range": [1.8, 1.4, 1.3], "range_without_RPBE": [0.5, 0.4, 0.3]}}, "backward": {"rev-vdW-DF2_zero_point_change_to_the_top_eV": -0.02, "rev-vdW-DF2_prefactor_over_the_top_at_300_°C_per_s": "8.9e+12", "log10_rate_constant_per_s": {"rev-vdW-DF2": [5.2, 6.6, 7.5], "r²SCAN+rVV10": [4.1, 5.6, 6.8], "optB88-vdW": [4.9, 6.3, 7.3], "RPBE": [4.7, 6.2, 7.2], "range": [1.1, 1.0, 0.7], "range_without_RPBE": [1.1, 1.0, 0.7]}}}, "in_rev-vdW-DF2": {"apart": {"W(CH3)*": "W to 5 Si and 2 W", "W(CH2)*": "W to 5 Si and 2 W; C to 1 Si", "H*": "H to 1 Si"}, "along_the_path": {"before": {"eV_against_the_top_on_the_structures_mesh": -0.45, "parting_C2–H5_Å": 1.15, "bonded": "W to 5 Si and 2 W; C to 1 Si"}, "top": {"eV_against_the_top_on_the_structures_mesh": 0.0, "parting_C2–H5_Å": 1.65, "bonded": "W to 5 Si and 2 W; C to 1 Si"}, "after": {"eV_against_the_top_on_the_structures_mesh": -0.62, "parting_C2–H5_Å": 3.16, "bonded": "W to 5 Si and 2 W; C to 1 Si"}}, "at_the_top": {"bonds_to_the_slab_Å": {"W1–Si(s)": [2.44, 2.49, 2.52, 2.53, 2.59], "W1–W(s)": [3.15, 3.24], "C2–Si(s)": [1.85]}, "own_bonds_Å": {"W1–C2": 2.38, "C2–H3": 1.1, "C2–H4": 1.1, "W1–H5": 1.77}, "bader_charge_e": -0.7, "bader_charges_e": {"W1": 0.32, "C2": -0.9, "H3": 0.04, "H4": 0.04, "H5": -0.2}, "work_function_eV": {"clean": 4.63, "with_it": 4.5}, "d_band_centre_of_the_bonded_atoms_when_clean_eV": -0.31, "largest_move_of_a_slab_atom_Å": 0.28, "wavenumbers_cm-1": "820i 128 132 149 155 317 378 608 671 864 984 1331 1794 2982 3054", "structure_Å": "W1 0.00 0.00 0.68; C2 -1.89 0.71 1.95; H3 -2.46 0.00 2.56; H4 -1.64 1.62 2.52; H5 -0.57 -0.22 2.34; Si(s) -0.05 0.08 -1.84; W(s) -0.84 2.51 -1.19; W(s) 2.42 -0.71 -1.20; Si(s) 1.57 1.63 -0.37; Si(s) -1.63 -1.52 -0.53; Si(s) -2.36 0.93 0.18; Si(s) 0.78 -2.24 0.10"}}, "run_times": ["a search for a fragment's poses with the learned potential PET-MAD (89 atoms): 233 s on 16 vCPUs (AMD EPYC).", "a search for a step's saddles with the learned potential PET-MAD (89 atoms): 1,296 s on 16 vCPUs (AMD EPYC).", "rev-vdW-DF2 search for a saddle and its ends in our DFT code, with the learned potential PET-MAD choosing the steps (89 atoms): 1,020 s on 16 vCPUs (AMD EPYC).", "rev-vdW-DF2 relaxation of a slab in our DFT code (84 atoms): 26 s on 16 vCPUs (AMD EPYC).", "rev-vdW-DF2 single point on a slab in our DFT code, with a search for lower electronic states, 3 runs (84 to 89 atoms): 16 to 235 s each on 16 vCPUs (AMD EPYC).", "r²SCAN+rVV10 single point on a slab in our DFT code, with a search for lower electronic states, 2 runs (84 to 89 atoms): 82 to 152 s each on 16 vCPUs (AMD EPYC).", "optB88-vdW single point on a slab in our DFT code, with a search for lower electronic states, 2 runs (84 to 89 atoms): 29 to 47 s each on 16 vCPUs (AMD EPYC).", "RPBE single point on a slab in our DFT code, with a search for lower electronic states, 2 runs (84 to 89 atoms): 19 to 44 s each on 16 vCPUs (AMD EPYC).", "searches for saddles and their ends with a learned potential, and not DFT (89 atoms): 32 s on one shared H100.", "rev-vdW-DF2 force constants of an adsorbate by finite differences in our DFT code (89 atoms): 555 s on 16 vCPUs (AMD EPYC)."]}